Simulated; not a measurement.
{"formula": "AgCoO2", "space_group": "P6_3/mmc", "property": "lattice thermal conductivity", "of": {"temperature_K": 300}, "method": {"name": "the phonons' Boltzmann equation with three-phonon, four-phonon and isotope scattering, and wave-like tunnelling between branches, on forces from r²SCAN+U", "program": "The DFT code, phono3py 4.13 and FourPhonon 1.3, with our own scripts for the force constants", "known_error": "In our test of r²SCAN near 300 K on 44 crystals that are bonded in three dimensions, it lay typically 13% above single crystals' measured values and 50% above polycrystals', and one in ten was off by a factor of 2."}, "notes": ["The crystal is taken as perfectly ordered, and any mixing of its elements on one kind of site, as in a solid solution, would usually lower the conductivity, and greatly if their masses differ widely.", "The conductivity is a mean over directions, for the perfect lattice as it is at 0 K, whether or not that survives to this temperature.", "The force constants were fitted to the forces in 78 randomly displaced supercells, with Born charges found by perturbation theory with r²SCAN+U.", "The strongest bonds set the cubic forces' share, which says little of a loosely held atom.", "The carriers' medians are weighted by the heat that each mode carries, and that of the free path needn't be the product of the other two. These medians follow whichever modes still carry the heat, so more scattering can raise them.", "The carriers' speed along a direction is only its part that way, and the figures that name no direction are of the mean.", "Branches are counted from the lowest at each wavevector.", "The phonons' mesh has 1,445 wavevectors, and a listed mode's share of the heat is that of all its equivalent wavevectors together. The modes nearest Γ also stand for the longer waves that the mesh misses, so their shares, and those of the lowest frequencies, depend on the mesh.", "The grains' walls are taken to scatter every phonon. The values by axis within one grain have the bulk crystal's tunnelling.", "Wavevectors q are in the reciprocal axes of the conventional cell.", "The remaining notes are on the crystal's structure and ground state.", "r²SCAN+U puts Cu's and Ag's filled d levels too high, so such a compound's gap is typically 0.8 to 1.5 eV too narrow, and can close."], "caution": "Some of these results are doubtful; see the notes after them.", "structure": {"cell": {"a": 2.867, "c": 12.254}, "sites": [["Ag", "2c", "1/3", "2/3", 0.25], ["Co", "2a", 0, 0, 0], ["O", "4f", "1/3", "2/3", 0.0784]], "relaxed_in": "r²SCAN+U (U = 2.3 eV on Co)", "starting_structure": "a calculated one from the Materials Project"}, "values": {"conductivity_W_per_m_K": 81, "conductivity_by_axis_W_per_m_K": {"a": 99, "b": 99, "c": 44}, "isotopically_pure_conductivity_W_per_m_K": 82, "conductivity_in_100_nm_grains_W_per_m_K": 42, "conductivity_by_axis_within_one_100_nm_grain_W_per_m_K": {"a": 53, "b": 53, "c": 20}, "frequency_below_which_heat_is_carried_in_100_nm_grains_cm-1": {"50%": 181, "90%": 345}, "percent_of_heat_by_the_lowest_three_branches_in_100_nm_grains": 16, "lattice_thermal_diffusivity_mm2_per_s": 29, "isochoric_heat_capacity_MJ_per_m3_K": 2.78, "heat_carriers": {"median_free_path_nm": 100, "median_speed_km_per_s": 4.6, "median_lifetime_ps": 19, "percent_of_heat_capacity_that_carries_half_the_heat": 5.5}, "heat_carriers_along_the_best_direction": {"median_speed_km_per_s": 3.7, "median_lifetime_ps": 18, "percent_of_heat_capacity_that_carries_half_the_heat": 3.4}, "heat_carriers_along_the_worst_direction": {"median_speed_km_per_s": 3.7, "median_lifetime_ps": 29, "percent_of_heat_capacity_that_carries_half_the_heat": 0.85}, "frequency_below_which_heat_is_carried_cm-1": {"50%": 150, "90%": 320}, "percent_of_heat_by_frequency_cm-1": {"0 to 50": 9, "50 to 100": 19, "100 to 150": 22, "150 to 200": 17, "200 to 250": 12, "250 to 300": 8, "300 to 350": 6, "350 to 400": 3, "over 400": 3}, "percent_of_heat_by_branch": {"1": 8, "2": 4, "3": 7, "4": 4, "5": 5, "6": 9, "7 to 24": 63}, "modes_that_carry_the_most_heat": [{"branch": 7, "at": "q = (1/17, 0, 1/5)", "equivalent_wavevectors": 12, "frequency_cm-1": 82, "speed_km_per_s": 5.3, "lifetime_ps": 76, "percent_of_heat": 1.2}, {"branch": 2, "at": "q = (1/17, 0, 1/5)", "equivalent_wavevectors": 12, "frequency_cm-1": 39, "speed_km_per_s": 4.6, "lifetime_ps": 68, "percent_of_heat": 1.2}, {"branch": 1, "at": "q = (1/17, 0, 0)", "equivalent_wavevectors": 6, "frequency_cm-1": 15, "speed_km_per_s": 2.0, "lifetime_ps": 590, "percent_of_heat": 1.1}, {"branch": 1, "at": "q = (1/17, 1/17, 1/5)", "equivalent_wavevectors": 12, "frequency_cm-1": 46, "speed_km_per_s": 5.5, "lifetime_ps": 56, "percent_of_heat": 1.1}, {"branch": 10, "at": "q = (2/17, 1/17, 2/5)", "equivalent_wavevectors": 24, "frequency_cm-1": 184, "speed_km_per_s": 7.3, "lifetime_ps": 17, "percent_of_heat": 1.0}, {"branch": 6, "at": "q = (1/17, 0, 2/5)", "equivalent_wavevectors": 12, "frequency_cm-1": 85, "speed_km_per_s": 6.3, "lifetime_ps": 42, "percent_of_heat": 0.9}, {"branch": 9, "at": "q = (2/17, 1/17, 1/5)", "equivalent_wavevectors": 24, "frequency_cm-1": 186, "speed_km_per_s": 7.2, "lifetime_ps": 16, "percent_of_heat": 0.9}, {"branch": 9, "at": "q = (2/17, 1/17, 2/5)", "equivalent_wavevectors": 24, "frequency_cm-1": 182, "speed_km_per_s": 7.0, "lifetime_ps": 17, "percent_of_heat": 0.9}], "heat_capacity_weighted_anharmonic_linewidth_percent_of_frequency": 0.4, "cubic_forces_at_classical_thermal_displacements_percent_of_harmonic": 14, "four_phonon_percent_of_heat_carrying_phonons_scattering": 9, "tunnelling_percent_of_conductivity": 0}, "ground_state": {"method": "r²SCAN+U", "program": "dft", "energy_above_hull_meV_per_atom": 0, "magnetic_order": "none"}, "notes_on_the_results": {"notes": ["The conductivity would be 21% higher without four-phonon scattering, and 8% lower in the relaxation-time approximation. The rise without four-phonon scattering is more than those collisions' share suggests, partly since it rests on modes with little other scattering, which are sampled coarsely.", "Our own correction for the longest sound waves, which phono3py's mesh samples poorly, gives 3% of the conductivity.", "By the fitted force constants, the lowest optical mode at Γ is 41 cm⁻¹, moving the atoms mostly perpendicular to c, with 66% of its kinetic energy on Co and 34% on O; and the lowest mode of the waves that double the cell, at A, is 24 cm⁻¹, moving the atoms mostly perpendicular to c, with 44% of its kinetic energy on Ag, 37% on Co and 20% on O. Under 40 cm⁻¹ the fit can be off by tens of cm⁻¹, and can hide a weak instability.", "A separate calculation of its harmonic spectrum, by frozen waves, found no imaginary mode at its own wavevectors."]}, "run_times": {"this_property": ["Drawing of randomly displaced supercells: 1 s on 4 vCPUs (AMD EPYC).", "r²SCAN+U single point, 44 runs: from 11 s (24 atoms, 50 k-points) to 26 s (40 atoms, 24 k-points) on 16 vCPUs (AMD EPYC), summing to 14 min.", "r²SCAN+U single point, 38 runs: from 25 s (24 atoms, 36 k-points) to 56 s (32 atoms, 24 k-points) on 4 vCPUs (AMD EPYC), summing to 24 min.", "r²SCAN+U DFPT permittivity and Born charges with their ground state (8 atoms, 300 k-points, 400-point k-mesh for the field's response in a reduced basis, 784-point k-mesh for the sum of the electric susceptibility): 71 s on 16 vCPUs (AMD EPYC).", "phono3py and FourPhonon, phonon Boltzmann transport with three-phonon scattering and randomly sampled four-phonon processes, after a fit of force constants to given forces (8 atoms, 1,445 three-phonon q-points): 2.6 min on 16 vCPUs (AMD EPYC).", "Together these used 6.3 vCPU-hours."]}}